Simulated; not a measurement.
{"formula": "AgCuVO4", "space_group": "Pnma", "property": "effective masses", "method": {"name": "r²SCAN without spin–orbit coupling or phonons, as the bare bands' conductivity masses, averaged over each edge's carriers at 300 K", "program": "The DFT code and BoltzTraP2 26.3.1", "known_error": "We have no test on magnets or on bands as narrow as its electrons' and holes', whose masses depend strongly on the functional, and whose real carriers often hop as small polarons."}, "notes": ["A carrier's mass is the harmonic mean over directions.", "The distance to the next band is the least at one k-point, among the states within 0.1 eV of the edge.", "The moments are held in their order, which a real crystal may have lost at 300 K. Another order, even of nearly the same energy, can halve or double a heavy mass.", "Values are capped at 50 mₑ. A heavier mass is only rough, and the interpolation's noise can make it far too light.", "The remaining notes are on the crystal's structure and ground state.", "r²SCAN binds monovalent Cu in oxides too weakly against divalent Cu and the metal, by about 0.1 eV for each Cu atom in our test against measurement. So it makes Cu₂O unstable against CuO and Cu, though the real one is stable.", "r²SCAN can choose the wrong magnetic order, or give one to a crystal that really has none."], "caution": "Some of these results are doubtful; see the notes after them.", "structure": {"cell": {"a": 9.169, "b": 6.763, "c": 5.381}, "sites": [["Ag", "4c", 0.1385, 0.25, 0.4799], ["Cu", "4a", 0, 0, 0], ["V", "4c", 0.31, 0.25, 0.9369], ["O", "4c", 0.1132, 0.25, 0.9222], ["O", "4c", 0.3716, 0.25, 0.2305], ["O", "8d", 0.1247, 0.5483, 0.2792]], "relaxed_in": "r²SCAN", "starting_structure": "a calculated one from the Materials Project"}, "values": {"electron_mass_mₑ": 29, "electron_masses_by_direction_mₑ": {"along b": 12, "along a": "over 50", "along c": "over 50"}, "electron_density_of_states_mass_mₑ": 19, "effective_density_of_conduction_states_at_300_K_per_cm3": 2.1e+21, "distance_to_the_next_conduction_band_of_its_spin_eV": 0.0, "hole_mass_mₑ": 6.2, "hole_masses_by_direction_mₑ": {"along a": 4.1, "along b": 8.5, "along c": 8.5}, "hole_density_of_states_mass_mₑ": 8.6, "effective_density_of_valence_states_at_300_K_per_cm3": 6.3e+20, "distance_to_the_next_valence_band_of_its_spin_eV": 0.0}, "ground_state": {"method": "r²SCAN", "program": "dft", "energy_above_hull_meV_per_atom": 11, "magnetic_order": "antiferromagnetic"}, "notes_on_the_results": {"notes": ["Electrons: 12.2 mₑ along b, 70 along a and 160 along c, with a harmonic mean of 29.2. Their density-of-states mass, with all bands and valleys, is 19.2 mₑ. At the edge's own wavevector, the next band of its spin lies 0.02 eV higher. Among the states within 0.1 eV of the edge, that vertical distance falls to zero.", "HSE06 puts a band edge in another valley, so the masses may differ from these.", "The gap of these bands, 1.12 eV, is well under HSE06's, 2.98, but HSE06 can overstate the gaps of such compounds, so either may be the nearer.", "The magnetic cell is twice as large as the crystal's primitive cell. That folds the bands, so the next band can be the same one, brought from another wavevector.", "The remaining notes are on the crystal's structure and ground state.", "Without a U, the gap in r²SCAN of a compound with moments on an open d shell can be several times too narrow."]}, "run_times": {"this_property": ["r²SCAN single point with band energies, 11 runs (56 atoms, 60 k-points, spin-polarised): from 1.9 min (bands at 24 k-points) to 8.2 min (bands at 108 k-points) on 16 vCPUs (AMD EPYC), summing to 53 min.", "BoltzTraP2, band interpolation and Boltzmann transport (56 atoms, 34 bands, 318 irreducible k-points): 7 s on 4 vCPUs (AMD EPYC).", "Together these used 14 vCPU-hours."]}}